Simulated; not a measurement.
{"formula": "Mg3VO4", "space_group": "Pm-3m", "property": "refractive index and optical absorption", "method": {"name": "r²SCAN+U by independent particles, moved to HSE06's gap, without excitons, local fields, phonons or spin–orbit coupling", "program": "dft", "known_error": "We have no test on magnets, and in our tests on 54 other crystals with direct gaps over 1.2 eV, it missed the refractive index measured below the gap by 3% on average."}, "notes": ["In a magnet one shift for all transitions is crude, and those within an ion's own shell, which colour many such crystals, are missing.", "The onsets share the error of HSE06's gap. In our tests on seven magnetic oxides of Ti or V, HSE06's gap was 0.9 to 2.2 eV wider than the measured one.", "The remaining notes are on the crystal's structure and ground state.", "In our tests on oxides, the gap in r²SCAN with a U missed measured ones by 0.5 eV on average, and was about as often too wide as too narrow.", "r²SCAN+U can choose the wrong magnetic order, or give one to a crystal that really has none."], "caution": "The crystal's structure or ground state is in some doubt; see the notes after the results.", "values": {"refractive_index_at_long_wavelengths": 1.85, "electronic_permittivity": 3.41, "refractive_index_at_589_nm": 1.88, "abbe_number": 38, "onset_of_direct_absorption_at_1_per_μm_eV": 4.51, "onset_above_band_gap_eV": 1.67, "onset_of_direct_absorption_at_10_per_μm_eV": 5.07, "direct_absorption_at_589_nm_per_μm": 0, "efficiency_of_an_ideal_solar_cell_0.5_μm_thick_by_direct_absorption_percent": 0.1}, "structure": {"cell": {"a": 4.243}, "sites": [["Mg", "3c", 0, 0.5, 0.5], ["V", "1a", 0, 0, 0], ["O", "1b", 0.5, 0.5, 0.5], ["O", "3d", 0.5, 0, 0]], "relaxed_in": "r²SCAN+U (U = 1 eV on V)", "starting_structure": "a calculated one from the Alexandria database"}, "ground_state": {"method": "r²SCAN+U", "program": "dft", "energy_above_hull_meV_per_atom": 18, "magnetic_order": "antiferromagnetic"}, "notes_on_the_results": {"notes": ["Every transition is moved up by 0.69 eV, which makes the least direct gap 3.36 eV, as in HSE06. The band gap in HSE06 is 2.84 eV, and without phonons nothing is absorbed between the two.", "The transition across r²SCAN+U's least direct gap is forbidden or nearly so: its Kane energy 2|p|²/m is under 0.01 eV. The first transition at that point whose mean Kane energy is 1 eV or more lies 3.00 eV higher.", "Direct absorption that is under 1 per μm, but can still matter in a thick piece, begins at the least direct gap of 3.36 eV.", "Up to 10 eV, the mean ε₂, smoothed, has peaks of 4.7 at 5.2 eV and 5.6 at 9.6 eV.", "Sunlight (AM1.5G) offers 2.8 mA/cm² above the band gap of 2.84 eV, of which a film 500 nm thick on a mirror, with no reflection at its front, absorbs 0.1 by direct transitions. With only the radiative loss of a perfect absorber with that gap, a film's efficiency would be 0.1%. With so indirect a gap a real film also absorbs with a phonon's help, as silicon does, and could be far more efficient.", "The remaining notes are on the crystal's structure and ground state.", "Another structure of this formula, one from OQMD in space group P2/c, lies 14 meV per atom below the crystal.", "The lowest calculated mixture of competing phases rests on the fitted energy of V, with which that metal's compounds are usually off by 0.1 eV for each of its atoms, and seldom by over 0.3. Alloys and other metal-rich compounds of V are left out in r²SCAN+U, and one of them might lower the mixture."]}, "run_times": {"this_property": ["HSE06 single point with band energies (16 atoms, 4×4×4 k-mesh, bands at 1 k-point, spin-polarised): 31 s on 16 vCPUs (AMD EPYC).", "r²SCAN+U single point with independent-particle optics, 2 runs (16 atoms, 6×6×6 k-mesh, spin-polarised): 24 s (1 k-point for the optics, 33 empty bands) and 4.3 min (49 empty bands) on 4 vCPUs (AMD EPYC).", "Together these used 27 vCPU-minutes."]}}